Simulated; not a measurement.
{"formula": "SrIrSb", "space_group": "C2/m", "property": "relaxed structure and formation energy", "method": {"name": "r²SCAN+rVV10", "program": "our DFT code"}, "notes": ["A learned potential took the relaxation's first steps, and DFT finished it. No distortion of lower symmetry was looked for, except any that an order of spins or orbitals brings, so the crystal may be unstable against one.", "The values with spin–orbit coupling rest on a further run, with no atom moved. All the others leave it out. In our tests on six compounds, our DFT code and VASP differed by 0.01 eV per atom on average in the coupling's effect on the formation energy.", "The hull is built from a list of measured and predicted phases of these elements, in the same method. Most of those were relaxed by a learned potential and then loosely by DFT, which in a few left the potential's cell as it was.", "In our tests the cohesive energies of 22 transition metals missed by 0.4 eV per atom on average, and a compound carries its elements' errors in proportion.", "The states at the Fermi level are averaged over about 0.1 eV.", "The formation energy is relative to fcc Sr (ferromagnetic in r²SCAN+rVV10, unlike the real metal; the moments lower that metal by about 8 meV per Sr atom), fcc Ir and rhombohedral Sb."], "values": {"formation_energy_eV_per_atom": -0.688, "energy_above_hull_meV_per_atom": 107, "cohesive_energy_eV_per_atom": 4.8, "band_gap_eV": 0.0, "states_at_fermi_level_per_eV_per_atom": 0.29, "unenhanced_sommerfeld_coefficient_mJ_per_K2_per_mol_of_atoms": 0.68, "density_g_per_cm3": 8.54, "volume_Å3_per_atom": 26.04, "magnetic_order": "none", "formation_energy_with_spin_orbit_eV_per_atom": -0.67, "band_gap_with_spin_orbit_eV": 0.0, "states_at_fermi_level_with_spin_orbit_per_eV_per_atom": 0.34, "dimensions_of_bonding": 3, "is_polar": false, "nearest_neighbours_Å": {"Ir–Sb": 2.57, "Sr–Ir": 3.07}, "neighbours": {"Sr": "5 Ir at 3.07 to 3.78 Å and 7 Sb at 3.46 to 3.82 Å", "Ir": "3 Sb (2 at 2.57 and 1 at 2.69 Å), 2 Ir at 2.85 Å and 5 Sr at 3.07 to 3.78 Å", "Sb": "3 Ir (2 at 2.57 and 1 at 2.69 Å), 7 Sr at 3.46 to 3.82 Å and 1 Sb at 3.61 Å"}, "lowest_mixture_of_other_formulas": [{"formula": "Sr5Sb4", "space_group": "Cmce", "share_of_atoms": 0.6, "formation_energy_eV_per_atom": -1.254, "structure_is_by_analogy": true}, {"formula": "Ir", "share_of_atoms": 0.3}, {"formula": "IrSb2", "space_group": "P2_1/c", "share_of_atoms": 0.1, "formation_energy_eV_per_atom": -0.43, "structure_is_from": "the Materials Project"}], "energy_above_that_mixture_meV_per_atom": 107}, "structure": {"cell": {"a": 11.98, "b": 4.543, "c": 5.948, "beta": 105.14}, "sites": [["Sr", "4i", 0.1215, 0, 0.3067], ["Ir", "4i", 0.2055, 0, 0.8609], ["Sb", "4i", 0.3969, 0, 0.2176]], "relaxed_in": "r²SCAN+rVV10", "before_relaxation": {"source": "a calculated one from the Alexandria database", "space_group": "C2/m", "cell": {"a": 12.097, "b": 4.592, "c": 6.032, "beta": 105.31}, "sites": [["Sr", "4i", 0.1226, 0, 0.3069], ["Ir", "4i", 0.2056, 0, 0.8594], ["Sb", "4i", 0.3964, 0, 0.2173]]}}, "notes_on_the_results": {"notes": ["Another structure of this formula, one built by analogy with a form of SrIrP, in space group P2_13, lies 21 meV per atom above the crystal.", "No lower state came from starting with parallel spins.", "Its electrons could fill whole bands, but these overlap the next by at least 1.07 eV."], "on_the_method": {"known_error": "On compounds with a large volume per atom in our tests, it missed measured formation enthalpies by 0.06 eV per atom and volumes by 1.7% on average. Its competing phases and elements may have used any of our builds. Put on one zero, their energies agreed within 0.13 meV per atom in nine of ten, but about one magnetic run in fifty ended in another state."}}, "run_times": {"relaxation_and_ground_state": ["The learned potential PET-MAD, first guess at the structure, which DFT may not use (6 atoms): 18 s on 4 vCPUs (AMD EPYC).", "Our DFT code, r²SCAN+rVV10 single point, 2 runs (6 atoms): 10 s (243 k-points, light settings) and 11 s (60 k-points, spin-polarised) on 4 vCPUs (AMD EPYC).", "Our DFT code, r²SCAN+rVV10 single point, 3 runs (6 atoms): from 6 s (675 k-points) to 7 s (243 k-points, spin-polarised, light settings) on 16 vCPUs (AMD EPYC), summing to 20 s.", "Our DFT code, r²SCAN+rVV10 relaxation (6 atoms, 240 k-points, 7 steps): 18 s on 16 vCPUs (AMD EPYC).", "Our DFT code, r²SCAN+rVV10 single point with band energies (6 atoms, 336 k-points, bands at 434 k-points): 11 s on 16 vCPUs (AMD EPYC).", "Our DFT code, r²SCAN+rVV10 single point with density of states (6 atoms, 135 k-points, 1,080-point k-mesh for the density of states): 9 s on 16 vCPUs (AMD EPYC).", "Our DFT code, r²SCAN+rVV10+SOC single point with density of states (6 atoms, 135 k-points, 1,080-point k-mesh for the density of states): 26 s on 16 vCPUs (AMD EPYC).", "Together these used 25 vCPU-minutes."]}}